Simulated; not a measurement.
{"formula": "Ag3MoBr6Cl2", "space_group": "C2/m", "property": "relaxed structure and formation energy", "method": {"name": "r²SCAN+U+rVV10 (U = 2.7 eV on Mo)", "program": "dft", "known_error": "On oxides and halides with a U in our tests, it missed measured formation enthalpies by 0.03 eV per atom and volumes by 2% on average. Its competing phases and elements may have used any of our builds. Put on one zero, their energies agreed within 0.13 meV per atom in nine of ten, but about one magnetic run in fifty ended in another state."}, "notes": ["The hull is built from a list of measured and predicted phases of these elements, in the same method. Most of those were relaxed by a learned potential and then loosely by DFT, which in a few left the potential's cell as it was.", "The energies of the metals with a U, and of O₂, F₂ and Cl₂, each have a shift that is fitted to measured formation enthalpies.", "The states at the Fermi level are averaged over about 0.1 eV.", "A label such as Ag1 counts that element's sites, in the structure's order.", "The formation energy is relative to fcc Ag, Mo's fitted energy, solid Br₂ and Cl₂'s fitted energy.", "Our list of phases has no other structure of this formula, so none was compared.", "r²SCAN+U+rVV10 can choose the wrong magnetic order, or give one to a crystal that really has none."], "caution": "Some of these results are doubtful; see the notes after them.", "structure": {"cell": {"a": 13.482, "b": 7.608, "c": 6.158, "beta": 99.06}, "sites": [["Ag", "2a", 0, 0, 0], ["Ag", "4f", 0.25, 0.25, 0.5], ["Mo", "2d", 0, 0.5, 0.5], ["Br", "4i", 0.363, 0, 0.7535], ["Br", "8j", 0.0957, 0.2543, 0.7471], ["Cl", "4i", 0.1614, 0, 0.261]], "relaxed_in": "r²SCAN+U+rVV10 (U = 2.7 eV on Mo)", "before_relaxation": {"source": "a calculated one from the Alexandria database", "space_group": "C2/m", "cell": {"a": 15.163, "b": 7.513, "c": 6.124, "beta": 99.81}, "sites": [["Ag", "2a", 0, 0, 0], ["Ag", "4f", 0.25, 0.25, 0.5], ["Mo", "2d", 0, 0.5, 0.5], ["Br", "4i", 0.376, 0, 0.7256], ["Br", "8j", 0.0814, 0.2608, 0.7501], ["Cl", "4i", 0.1736, 0, 0.2728]]}}, "values": {"formation_energy_eV_per_atom": -0.553, "energy_above_hull_meV_per_atom": 69, "band_gap_eV": 0.0, "states_at_fermi_level_per_eV_per_atom": 0.68, "unenhanced_sommerfeld_coefficient_mJ_per_K2_per_mol_of_atoms": 1.61, "density_g_per_cm3": 5.16, "volume_Å3_per_atom": 25.99, "magnetic_order": "ferromagnetic", "kind_of_order_is_decided_in_this_method": true, "net_moment_μB_per_formula_unit": 1.39, "dimensions_of_bonding": 3, "is_polar": false, "nearest_neighbours_Å": {"Ag–Cl": 2.49, "Mo–Br": 2.6}, "neighbours": {"Ag1": "2 Cl at 2.49 Å (180° apart) and 4 Br at 2.91 Å [AgCl₂Br₄ octahedron, angles 83 to 97°]", "Ag2": "2 Cl at 2.58 Å and 4 Br at 2.76 Å [AgCl₂Br₄ octahedron, angles 85 to 95°]", "Mo": "6 Br (2 at 2.60 and 4 at 2.62 Å) [MoBr₆ octahedron]", "Br1": "1 Mo at 2.60 Å and 2 Ag at 2.76 Å", "Br2": "1 Mo at 2.62 Å and 2 Ag at 2.76 and 2.91 Å", "Cl": "3 Ag (1 at 2.49 and 2 at 2.58 Å)"}, "shortest_distances_of_other_pairs_Å": {"Ag–Ag": 3.8, "Ag–Mo": 3.87}, "lowest_mixture_of_other_formulas": [{"formula": "Ag3Br4", "space_group": "C2/m", "share_of_atoms": 0.583, "formation_energy_eV_per_atom": -0.397, "structure_is_by_analogy": true}, {"formula": "MoCl3", "space_group": "C2/m", "share_of_atoms": 0.222, "formation_energy_eV_per_atom": -1.308, "structure_is_from": "the Materials Project"}, {"formula": "MoBr3", "space_group": "R-3", "share_of_atoms": 0.111, "formation_energy_eV_per_atom": -0.895, "structure_is_by_analogy": true}, {"formula": "Br2", "share_of_atoms": 0.083}], "energy_above_that_mixture_meV_per_atom": 69}, "notes_on_the_results": {"notes": ["DFT reaches this structure both by itself and after a learned potential has taken the relaxation's first steps. No distortion of lower symmetry was looked for, except any that an order of spins or orbitals brings, so the crystal may be unstable against one.", "Through its 4 Br and 2 Cl, Ag1 shares corners with 8 Ag (Ag–Cl/Br–Ag 130 to 136°) and 4 Mo. Through its 4 Br and 2 Cl, Ag2 shares edges with 2 Ag and 2 Mo, and corners with 4 Ag (Ag–Cl/Br–Ag 130 to 136°). Through its 6 Br, Mo shares edges with 4 Ag, and corners with 4 Ag.", "Occupations of the d shells' natural orbitals, out of 1 for each spin, with U = 2.7 eV on Mo: Mo, majority 0.98, 0.96 × 2, 0.41 × 2 and minority 0.31 × 2, 0.10, 0.09 × 2.", "The electrons with a U may settle in several states, and this is the lowest that a search found in this cell.", "The crystal comes out as a metal with its U, which suits insulators: a U favours moments, and an order of charges or orbitals that would open a gap can be missed."]}, "run_times": {"relaxation_and_ground_state": ["The learned potential PET-MAD, first guess at the structure, which DFT may not use (12 atoms): 13 s on 4 vCPUs (Intel Xeon).", "r²SCAN+U+rVV10 single point, 16 runs (12 atoms): from 12 s (24 k-points, spin-polarised, light settings) to 98 s (32 k-points, spin-polarised) on 4 vCPUs (Intel Xeon), summing to 7.8 min.", "r²SCAN+U+rVV10 single point, 23 runs (spin-polarised): from 9 s (12 atoms, 72 k-points, light settings) to 2.2 min (24 atoms, 160 k-points) on 16 vCPUs (Intel Xeon), summing to 13 min.", "r²SCAN+U+rVV10 search for the lowest filling of the orbitals, 3 runs (12 atoms, 9 k-points, spin-polarised, light settings): 44 s to 3.2 min each on 4 vCPUs (Intel Xeon), summing to 6.9 min.", "r²SCAN+U+rVV10 relaxation, 7 runs (spin-polarised): from 12 s (12 atoms, 48 k-points, 2 steps) to 4.8 min (24 atoms, 160 k-points, 7 steps) on 16 vCPUs, summing to 12 min.", "r²SCAN+U+rVV10 single point with band energies, 2 runs (12 atoms, 320 k-points, spin-polarised): 58 s (bands at 229 k-points) and 59 s (bands at 27 k-points) on 16 vCPUs (Intel Xeon).", "Together these used 8.2 vCPU-hours."]}}